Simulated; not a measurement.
{"formula": "Ba3Ru2IrO9", "space_group": "R-3m", "property": "magnetic moments under pressure", "method": {"name": "r²SCAN, from cells of slightly less and more volume with the shape and atoms relaxed, at 0 K", "program": "dft", "known_error": "In our tests of r²SCAN on three strongly magnetic metals, the net moment's fall with pressure was within 12% of the measured one in two of them, but three times too small in YFe₂, and in 29 crystals whose d ln m/d ln V was 1 or more, another meta-GGA found no magnetic order in half, and typically differed by a factor of two in the rest."}, "notes": ["The values leave out spin–orbit coupling.", "The remaining notes are on the crystal's structure and ground state.", "Without a U, r²SCAN can turn an insulating oxide or halide with moments into a metal.", "The magnetic orders were compared without spin–orbit coupling, which is strong on Ru, and can change which is lowest.", "r²SCAN can give a metal moments that are too large, or that the real one lacks, and can choose the wrong order."], "caution": "The crystal's structure or ground state is in some doubt; see the notes after the results.", "values": {"log_moment_slope_with_log_volume": 1.1, "hydrostatic_bulk_modulus_GPa": 113}, "structure": {"cell": {"a": 5.766, "c": 21.775}, "sites": [["Ba", "3a", 0, 0, 0], ["Ba", "6c", 0, 0, 0.2185], ["Ru", "6c", 0, 0, 0.383], ["Ir", "3b", 0, 0, 0.5], ["O", "9e", 0.5, 0, 0], ["O", "18h", 0.1564, 0.8436, 0.5593]], "relaxed_in": "r²SCAN", "starting_structure": "a calculated one, made by putting other elements into a structure from the Materials Project or the Crystallography Open Database and relaxing it with the learned potential PET-OMat"}, "ground_state": {"method": "r²SCAN", "program": "dft", "energy_above_hull_meV_per_atom": 0, "magnetic_order": "antiferromagnetic"}, "notes_on_the_results": {"notes": ["With 2% less and more volume (steps of 0.02 in ln V), and the shape and atoms relaxed, in the same magnetic order, the pressure changes by +2.39 and −2.13 GPa, which is a bulk modulus of 113 GPa. Each 1% of volume changes a by 0.33% and c by 0.34%.", "The integral of the spin density's size, which is 0.28 μB per atom, changes by −2.27% when squeezed and by +2.13% when stretched, so d ln m/d ln V is 1.10.", "The remaining notes are on the crystal's structure and ground state.", "The Ru ions lie on a symmetry axis and, by a rough count from the net moment, may have their d level partly filled, and no run started from a Jahn–Teller distortion that alternates from ion to ion. So r²SCAN could have missed a gap that needs such a distortion, or an order of the orbitals or charges."]}, "run_times": {"this_property": ["r²SCAN relaxation in a fixed cell, 5 runs (30 atoms, 338 k-points, spin-polarised): from 67 s (2 steps) to 2.0 min (4 steps) on 16 vCPUs (AMD EPYC), summing to 8.3 min."]}}